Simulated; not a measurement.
{"formula": "KNaTiO3", "space_group": "C2/c", "property": "spin–orbit splittings at the band edges", "method": {"name": "r²SCAN with spin–orbit coupling", "program": "dft", "known_error": "In our tests on 11 semiconductors with no atom heavier than tellurium, r²SCAN's split-off energies were typically 5% under the measured ones (in Carrier and Wei, arXiv:cond-mat/0403409), while its gaps are usually too narrow, and its spin splittings have had only one test against measurement (Sakano et al., arXiv:1205.3005)."}, "notes": ["The bands, and so the gap, were made self-consistent with spin–orbit coupling, with no atom moved.", "The crystal has an inversion, which with time reversal keeps every level twofold, so no band's spins are split.", "Coordinates of k are in the reciprocal axes of the conventional cell.", "The remaining notes are on the crystal's structure and ground state.", "In a wide-gap oxide of Ti, V, Nb, Ta, Mo or W, the gap in r²SCAN is typically 0 to 15% below the measured edge of absorption, by our tests."], "structure": {"cell": {"a": 5.763, "b": 10.953, "c": 5.457, "beta": 97.42}, "sites": [["K", "4e", 0, 0.237, 0.25], ["Na", "4e", 0, 0.9227, 0.25], ["Ti", "4e", 0, 0.5532, 0.25], ["O", "4e", 0, 0.7142, 0.25], ["O", "8f", 0.215, 0.4755, 0.4959]], "relaxed_in": "r²SCAN", "starting_structure": "a calculated one from the Materials Project"}, "values": {"r²SCAN_gap_without_the_coupling_eV": 4.14, "r²SCAN_gap_with_the_coupling_eV": 4.14, "valence_top_at": "zone-boundary point k = (0, 1, 0)", "conduction_bottom_at": "Γ", "valence_spin_splitting_meV": 0, "valence_spin_splitting_coefficient_α_eV_Å": 0, "conduction_spin_splitting_meV": 0, "conduction_spin_splitting_coefficient_α_eV_Å": 0}, "ground_state": {"method": "r²SCAN", "program": "dft", "energy_above_hull_meV_per_atom": 0, "magnetic_order": "none"}, "notes_on_the_results": {"notes": ["Without the coupling, neither edge is a threefold level that lies clear of the other bands, so no split-off energy is given."]}, "run_times": {"this_property": ["r²SCAN+SOC single point with band energies (12 atoms, 64 k-points, with a search for the band edges over many further k-points): 9 s on 16 vCPUs (AMD EPYC)."]}}